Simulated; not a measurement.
{"formula": "YTa7O19", "space_group": "P-6c2", "property": "band gap", "method": {"name": "HSE06, without phonons or spin–orbit coupling, but for the values that name the coupling", "program": "dft", "known_error": "In our tests on 35 oxides of early transition metals to which it gave over 4 eV, HSE06's gap was always wider than the measured one, mostly an edge of absorption, by 1.0 eV on average."}, "notes": ["The change that spin–orbit coupling makes to the gap is from HSE06 made self-consistent with it."], "caution": "The crystal's structure or ground state is in some doubt; see the notes after the results.", "structure": {"cell": {"a": 6.211, "c": 19.904}, "sites": [["Y", "2a", 0, 0, 0], ["Ta", "2c", "1/3", "2/3", 0], ["Ta", "12l", 0.0268, 0.3334, 0.1557], ["O", "4g", 0, 0, 0.1312], ["O", "4h", "1/3", "2/3", 0.1663], ["O", "6k", 0.0447, 0.29, 0.25], ["O", "12l", 0.0964, 0.378, 0.0559], ["O", "12l", 0.4205, 0.087, 0.6533]], "relaxed_in": "r²SCAN", "starting_structure": "a calculated one from the Materials Project"}, "values": {"band_gap_eV": 4.83, "gap_type": "direct", "valence_top_at": "K", "conduction_bottom_at": "K", "least_direct_gap_eV": 4.83, "band_gap_with_spin_orbit_eV": 4.65, "gap_type_with_spin_orbit": "indirect", "least_direct_gap_with_spin_orbit_eV": 4.74}, "ground_state": {"method": "r²SCAN", "program": "dft", "energy_above_hull_meV_per_atom": 0, "band_gap_eV": 3.8, "band_gap_with_spin_orbit_eV": 3.62, "magnetic_order": "none"}, "notes_on_the_results": {"notes": ["The valence bands are as high at Γ, to within 0.01 eV.", "The remaining notes are on the crystal's structure and ground state.", "The ground state's band edges weren't searched for again with spin–orbit coupling, so its gap with that may be too wide."]}, "run_times": {"this_property": ["HSE06 single point with band energies (54 atoms, 9 k-points, bands at 1 k-point): 2.5 min on 16 vCPUs (Intel Xeon).", "HSE06 single point (54 atoms, 9 k-points): 2.4 min on 16 vCPUs (AMD EPYC).", "HSE06+SOC single point (54 atoms, 9 k-points): 6.8 min on 32 vCPUs (AMD EPYC).", "Together these used 4.9 vCPU-hours."]}}